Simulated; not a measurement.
{"property": "hyperfine couplings of a paramagnetic defect, as ESR and ENDOR would see them", "host": "α-Al₂O₃", "formula": "Al2O3", "defect": "an interstitial Ru", "symbol": "Ru_i", "charge": -1, "spin_S": "1/2", "method": "Every coupling is calculated by DFT, and not measured, in the plane-wave PAW program VASP 6.6.1 (a patched build), with the tensors as in Szász, Hornos, Marsman and Gali (Phys. Rev. B 88, 075202). Each is under its method's name: the screened hybrid HSE06; DD-PBE0, an unscreened hybrid with a share of 1/ε∞ = 0.322 of exact exchange (with ε∞ from r²SCAN in our DFT code); the meta-GGA r²SCAN; or the GGA PBEsol. With less exact exchange a trapped carrier tends to spread further. The cell has 190 sites, on r²SCAN's lattice from our DFT code, with the Γ point alone, a cutoff of 400 eV and the PAW files Al_GW, O and Ru_sv_GW. The starting structure and the spin came from an earlier search over sites, shapes and spins, in r²SCAN and HSE06 in our DFT code. HSE06 relaxed it at that spin, aiming at forces under 0.05 eV/Å. Each method was then made self-consistent at that one structure and spin, from HSE06's orbitals. The contact term includes VASP's perturbative term for the core's polarisation at O and Ru, which VASP finds with a GGA's potential in every method. It leaves out the frozen core's polarisation at Al. The calculation is scalar-relativistic, with no spin–orbit coupling, and so has no g shift and no orbital term. It has no vibrations either. Nuclear spins, moments and abundances are from EasySpin's table, after Stone (IAEA INDC(NDS)-0658 and 0650).", "lab_check": "For transition-metal guests' own nuclei, the method missed its check against 28 measured couplings: HSE06's median error in a coupling's size was 39%, with 8 within 30%. DD-PBE0's was 39%, r²SCAN's 51% and PBEsol's 48%. Even the 16 d³ and d⁵ ions of V to Fe, which have little orbital moment, were all too small in size in HSE06, by 30 to 57%. The 5 d⁷ and d⁸ ions of Co, Ni and Cu, whose orbital term is left out, were all too large, by 15 to 216%. For nuclei other than transition-metal guests' own, the method passed its check against 73 measured couplings of 45 centres: HSE06's median error in a coupling's size was 7%, with 65 within 30%. DD-PBE0's was 7%, r²SCAN's 10% and PBEsol's 19%. HSE06's median error in 16 measured quadrupole couplings' sizes was 8%, and 58 of 71 centres had the point group of their source's model. Signs weren't checked, and many of the measured values were read from abstracts or from others' tables. Another 8 measured centres have no finished calculation.", "known_error": "In tests in HSE06 on a few centres, the largest coupling of the atom with the most spin changed by up to 7% in a cell twice as large (5 centres, in SiC, AlN, Si₃N₄ and HfO₂), by up to 3% with a higher cutoff and finer grids (9 centres), and by under 1% when relaxed further (10). In the first two of those tests, weaker couplings changed by up to 11% and 6%. All of those were at the Γ point. For five more centres in smaller cells of InGaZnO₄, In₂O₃ and ZnO, three of them at a mean-value point, the higher cutoff and finer grids changed none by over 4%. In narrower gaps the spin reaches further, and the errors are larger: for Se⁺ in Si, in PBEsol, 512 sites on a mesh changed the nearest Si's coupling by about 20%, and a weaker one by over a factor of two. Each PAW file was tested on a few small radicals or free ions, against all-electron X2C in PySCF in the same functional, with the coupling's operator by our own code. Each isotope below has VASP's error in a for the worst test with s-like spin, and for the worst with pure p or d spin, whose a comes from polarisation alone, where there was such a test. Those errors are percentages of the all-electron HSE06 value, and a positive one lies on the side away from zero. With p or d spin, much of r²SCAN's and PBEsol's difference from HSE06 in a is this error in the core's treatment, so b and the atoms' spins compare the functionals more fairly. The field gradients weren't tested in that way. Quadrupole couplings of B, Zn, Ga, Ge and In may be somewhat off. Searching 47 defects again, with three times the random moves, found a state that was over 0.1 eV lower at 5 of their 154 stable charges (3%), all in oxides.", "definitions": "Couplings are for H = S·A·I, with the state's whole spin S, and include the sign of the isotope's magnetic moment. The isotropic part a is the contact term. The axial part b is half of the dipolar principal value of largest size, so an axial tensor has a + 2b along its axis and a − b across it. At g = 2, 28.0 MHz splits a line by 1 mT. Vzz is the electric field gradient's principal value of largest size, and η is |Vxx − Vyy|/|Vzz|. In the methods other than HSE06, b and Vzz are from the principal values whose axes lie nearest to HSE06's. An atom's spin is the net spin, in electrons, of all the space that is nearer to it than to any other atom, so a vacancy's is shared among its neighbours. The parts by angular momentum are those within its PAW sphere, which misses much of a diffuse orbital and can take in some of a neighbour's. Places are in Å from the defect's middle. They and the axes are in the Cartesian frame of the primitive cell below. A small v is a vacancy.", "notes": ["In the search this charge was never the lowest, at any Fermi level in the gap, so it would be seen only out of equilibrium, as after light or irradiation.", "Spin lies in the d shell of Ru. Except in high-spin d⁵ and octahedral d³, the missing orbital term can change its couplings by up to a factor of three, or even their sign.", "The quadrupole coupling of Al may be somewhat too small, through its PAW file.", "The quadrupole coupling of Ru may be somewhat off, through its PAW file."], "structure_in_HSE06": {"in_words": "One Ru lies between the sites, with 4 O at 2.01 to 2.52 Å and 4 Al at 2.19 to 2.49 Å. Of the host's other atoms, these have drawn apart: Al–O from 1.97 to 2.93 Å.", "atoms_as_element_x_y_z_spin": ["Ru 0.00 0.00 0.00 0.72", "O -0.01 -1.10 -1.68 0.03", "O 1.01 1.00 1.48 0.01", "Al 1.87 -1.00 0.56 0.01", "O -1.50 -0.70 1.51 0.08", "Al -0.75 0.75 -1.99 0.02", "Al -0.65 -2.16 -0.28 -0.01", "Al -0.67 0.79 2.27 0.00", "O 0.13 2.34 -0.92 0.03"]}, "spin_on_all_atoms_by_element": {"HSE06": {"Al": 0.05, "O": 0.23, "Ru": 0.72}, "DD-PBE0": {"Al": 0.05, "O": 0.22, "Ru": 0.73}, "r²SCAN": {"Al": 0.04, "O": 0.23, "Ru": 0.72}, "PBEsol": {"Al": 0.07, "O": 0.27, "Ru": 0.66}}, "isotopes": {"¹⁰¹Ru": {"I": "5/2", "γ/2π_MHz/T": -2.195, "Q_barn": 0.46, "natural_abundance_percent": 17.06, "tests_on_radicals": {"with pure d spin": {"all_electron_a_in_HSE06_MHz": 149, "VASP's_error_percent": {"HSE06": 1, "r²SCAN": 4, "PBEsol": 0}}}}, "¹⁷O": {"I": "5/2", "γ/2π_MHz/T": -5.774, "Q_barn": -0.0256, "natural_abundance_percent": 0.038, "tests_on_radicals": {"with s-like spin": {"all_electron_a_in_HSE06_MHz": -275, "VASP's_error_percent": {"HSE06": 3, "r²SCAN": 15, "PBEsol": 6}}, "with pure p spin": {"all_electron_a_in_HSE06_MHz": -58.8, "VASP's_error_percent": {"HSE06": 5, "r²SCAN": 69, "PBEsol": 19}}, "VASP's_error_in_b_in_HSE06_percent": 2}}, "²⁷Al": {"I": "5/2", "γ/2π_MHz/T": 11.103, "Q_barn": 0.1466, "natural_abundance_percent": 100.0, "tests_on_radicals": {"with s-like spin": {"all_electron_a_in_HSE06_MHz": 640, "VASP's_error_percent": {"HSE06": -1, "r²SCAN": -5, "PBEsol": 0}}, "with pure p spin": {"all_electron_a_in_HSE06_MHz": -118, "VASP's_error_percent": {"HSE06": 4, "r²SCAN": 11, "PBEsol": -4}}, "VASP's_error_in_b_in_HSE06_percent": 0}}}, "about_the_shells": "No symmetry was imposed on the runs. The approximate point group has those of the crystal's operations that keep the nearby atoms within 0.07 Å (0.2 Å in a flexible network, if its bonds match), and the main spins and their couplings within 15%, in HSE06 or on a mesh if one was run. Spins and tensors are averaged over it, since the supercell and its k-point often have less symmetry than the defect. Where they split like nuclei by more than that, the group found is too low. A shell is the nuclei of one element that lie about as far from the defect's middle and whose principal values match within about 5% of the largest, by symmetry or by chance. Its values are their mean, and its place, neighbours and axis are those of one of them. Only the defect's own atoms, those with the most spin and the most strongly coupled are given, and none that lies nearly as close to the defect's image in the next cell. The values are for one frozen structure, whose spin can be gathered on fewer atoms than ESR finds. A real centre that hops or tunnels between like distortions shows their average, and one on another of the host's sites may differ.", "approximate_point_group": "C1", "shells": [{"nucleus": "¹⁰¹Ru", "count": 1, "role": "the defect's own and the one with the most spin in HSE06", "place_Å": "0.00 0.00 0.00", "neighbours": "4 O at 2.01 to 2.52 Å and 3 Al at 2.19 to 2.28 Å", "spin_on_each_atom": {"HSE06": 0.723, "DD-PBE0": 0.735, "r²SCAN": 0.719, "PBEsol": 0.664}, "spin_in_its_sphere_in_HSE06": {"s": 0.016, "p": 0.011, "d": 0.628, "f": 0.001}, "isotropic_a_MHz": {"HSE06": -105, "DD-PBE0": -95.2, "r²SCAN": -82.5, "PBEsol": -131}, "core's_part_of_a_in_HSE06_MHz": 15.1, "axial_b_MHz": {"HSE06": 24.2, "DD-PBE0": 24.0, "r²SCAN": 22.3, "PBEsol": 24.7}, "principal_values_in_HSE06_MHz": [-150, -108, -56.3], "quadrupole_coupling_eQVzz/h_MHz": {"HSE06": -162, "DD-PBE0": -175, "r²SCAN": -148, "PBEsol": -117}, "η_in_HSE06": 0.77}, {"nucleus": "¹⁷O", "count": 1, "place_Å": "2.52 0.63 -0.97", "from_the_nearest_atom_with_the_most_spin_Å": 2.77, "neighbours": "3 Al at 1.80 to 1.97 Å", "spin_on_each_atom": {"HSE06": 0.069, "DD-PBE0": 0.068, "r²SCAN": 0.07, "PBEsol": 0.072}, "spin_in_its_sphere_in_HSE06": {"s": 0.009, "p": 0.036}, "isotropic_a_MHz": {"HSE06": -84.0, "DD-PBE0": -84.2, "r²SCAN": -87.0, "PBEsol": -85.2}, "core's_part_of_a_in_HSE06_MHz": 4.88, "axial_b_MHz": {"HSE06": -7.79, "DD-PBE0": -7.78, "r²SCAN": -7.99, "PBEsol": -8.02}, "principal_values_in_HSE06_MHz": [-99.6, -76.3, -76.1], "axis_of_b_in_HSE06": "0.92 0.29 -0.27", "quadrupole_coupling_eQVzz/h_MHz": {"HSE06": 2.58, "DD-PBE0": 2.58, "r²SCAN": 2.46, "PBEsol": 2.43}, "η_in_HSE06": 0.4}, {"nucleus": "¹⁷O", "count": 1, "place_Å": "-1.50 -0.70 1.51", "from_the_nearest_atom_with_the_most_spin_Å": 2.25, "neighbours": "3 Al at 1.83 to 1.93 Å and 1 Ru at 2.25 Å", "spin_on_each_atom": {"HSE06": 0.076, "DD-PBE0": 0.073, "r²SCAN": 0.082, "PBEsol": 0.088}, "spin_in_its_sphere_in_HSE06": {"s": 0.007, "p": 0.059}, "isotropic_a_MHz": {"HSE06": -58.5, "DD-PBE0": -58.9, "r²SCAN": -63.8, "PBEsol": -58.2}, "core's_part_of_a_in_HSE06_MHz": 9.87, "axial_b_MHz": {"HSE06": -13.3, "DD-PBE0": -13.0, "r²SCAN": -14.3, "PBEsol": -14.6}, "principal_values_in_HSE06_MHz": [-85.2, -45.4, -45.1], "axis_of_b_in_HSE06": "-0.67 -0.22 0.71", "quadrupole_coupling_eQVzz/h_MHz": {"HSE06": 1.88, "DD-PBE0": 1.88, "r²SCAN": 1.86, "PBEsol": 1.89}, "η_in_HSE06": 0.56}, {"nucleus": "¹⁷O", "count": 1, "place_Å": "0.13 2.34 -0.92", "from_the_nearest_atom_with_the_most_spin_Å": 2.52, "neighbours": "4 Al at 1.88 to 2.11 Å and 1 Ru at 2.52 Å", "spin_on_each_atom": {"HSE06": 0.031, "DD-PBE0": 0.03, "r²SCAN": 0.032, "PBEsol": 0.033}, "spin_in_its_sphere_in_HSE06": {"s": 0.003, "p": 0.016}, "isotropic_a_MHz": {"HSE06": -31.7, "DD-PBE0": -31.5, "r²SCAN": -33.7, "PBEsol": -32.7}, "core's_part_of_a_in_HSE06_MHz": 2.39, "axial_b_MHz": {"HSE06": -3.82, "DD-PBE0": -3.77, "r²SCAN": -4.06, "PBEsol": -4.15}, "principal_values_in_HSE06_MHz": [-39.3, -28.0, -27.7], "axis_of_b_in_HSE06": "-0.27 0.96 -0.05", "quadrupole_coupling_eQVzz/h_MHz": {"HSE06": 2.43, "DD-PBE0": 2.44, "r²SCAN": 2.37, "PBEsol": 2.29}, "η_in_HSE06": 0.84}, {"nucleus": "²⁷Al", "count": 1, "place_Å": "4.14 0.71 -1.75", "from_the_nearest_atom_with_the_most_spin_Å": 4.55, "neighbours": "6 O at 1.80 to 1.99 Å", "spin_on_each_atom": {"HSE06": 0.007, "DD-PBE0": 0.007, "r²SCAN": 0.008, "PBEsol": 0.009}, "spin_in_its_sphere_in_HSE06": {"s": 0.004, "p": 0.003, "d": 0.001}, "isotropic_a_MHz": {"HSE06": 32.9, "DD-PBE0": 31.0, "r²SCAN": 35.3, "PBEsol": 42.3}, "axial_b_MHz": {"HSE06": 1.77, "DD-PBE0": 1.75, "r²SCAN": 1.82, "PBEsol": 1.9}, "principal_values_in_HSE06_MHz": [36.5, 31.2, 31.2], "axis_of_b_in_HSE06": "0.87 -0.02 -0.50", "quadrupole_coupling_eQVzz/h_MHz": {"HSE06": -4.97, "DD-PBE0": -5.02, "r²SCAN": -4.76, "PBEsol": -4.74}, "η_in_HSE06": 0.49}, {"nucleus": "²⁷Al", "count": 1, "place_Å": "-0.65 -2.16 -0.28", "from_the_nearest_atom_with_the_most_spin_Å": 2.28, "neighbours": "4 O at 1.78 to 2.00 Å and 1 Ru at 2.28 Å", "spin_on_each_atom": {"HSE06": -0.009, "DD-PBE0": -0.011, "r²SCAN": -0.01, "PBEsol": -0.006}, "spin_in_its_sphere_in_HSE06": {"s": -0.002, "p": -0.004, "d": -0.001}, "isotropic_a_MHz": {"HSE06": -19.5, "DD-PBE0": -22.1, "r²SCAN": -17.8, "PBEsol": -9.56}, "axial_b_MHz": {"HSE06": 1.13, "DD-PBE0": 1.16, "r²SCAN": 1.1, "PBEsol": 1.04}, "principal_values_in_HSE06_MHz": [-21.6, -19.6, -17.2], "quadrupole_coupling_eQVzz/h_MHz": {"HSE06": -10.4, "DD-PBE0": -10.4, "r²SCAN": -10.6, "PBEsol": -10.3}, "η_in_HSE06": 0.47}, {"nucleus": "¹⁷O", "count": 1, "place_Å": "-0.01 -1.10 -1.68", "from_the_nearest_atom_with_the_most_spin_Å": 2.01, "neighbours": "3 Al at 1.86 to 2.01 Å and 1 Ru at 2.01 Å", "spin_on_each_atom": {"HSE06": 0.028, "DD-PBE0": 0.026, "r²SCAN": 0.029, "PBEsol": 0.036}, "spin_in_its_sphere_in_HSE06": {"p": 0.01}, "isotropic_a_MHz": {"HSE06": -3.34, "DD-PBE0": -3.12, "r²SCAN": -4.86, "PBEsol": -3.52}, "core's_part_of_a_in_HSE06_MHz": 1.85, "axial_b_MHz": {"HSE06": -5.91, "DD-PBE0": -5.89, "r²SCAN": -6.1, "PBEsol": -5.97}, "principal_values_in_HSE06_MHz": [-15.1, 4.28, 0.86], "axis_of_b_in_HSE06": "0.93 0.21 -0.29", "quadrupole_coupling_eQVzz/h_MHz": {"HSE06": -3.69, "DD-PBE0": -3.65, "r²SCAN": -3.71, "PBEsol": -3.79}, "η_in_HSE06": 0.97}, {"nucleus": "²⁷Al", "count": 1, "place_Å": "1.71 -0.65 -2.22", "from_the_nearest_atom_with_the_most_spin_Å": 2.88, "neighbours": "6 O at 1.86 to 2.05 Å", "spin_on_each_atom": {"HSE06": 0.015, "DD-PBE0": 0.015, "r²SCAN": 0.014, "PBEsol": 0.016}, "spin_in_its_sphere_in_HSE06": {"s": -0.001, "d": 0.003}, "isotropic_a_MHz": {"HSE06": -10.2, "DD-PBE0": -10.7, "r²SCAN": -10.6, "PBEsol": -5.69}, "axial_b_MHz": {"HSE06": 1.31, "DD-PBE0": 1.3, "r²SCAN": 1.2, "PBEsol": 1.39}, "principal_values_in_HSE06_MHz": [-11.6, -11.5, -7.62], "axis_of_b_in_HSE06": "-0.38 0.47 0.79", "quadrupole_coupling_eQVzz/h_MHz": {"HSE06": -7.04, "DD-PBE0": -7.13, "r²SCAN": -6.73, "PBEsol": -6.69}, "η_in_HSE06": 0.57}], "agreement_between_methods": {"about": "Each is against HSE06. The overlap is 1 − Σ|s − s′|/Σ(|s| + |s′|) over all atoms, and is 1 where their spins are the same. The counts and the mean are over the shells above that have a principal value of 5 MHz or more in HSE06, and the mean is of the changes' sizes, in the principal value whose axis lies nearest to that of HSE06's largest.", "DD-PBE0": {"overlap_of_the_atoms'_spins": 0.99, "shells_with_the_same_sign_of_a": "8 of 8", "same_strongest_shell": true, "mean_change_in_the_largest_principal_value_percent": 4}, "r²SCAN": {"overlap_of_the_atoms'_spins": 0.99, "shells_with_the_same_sign_of_a": "8 of 8", "same_strongest_shell": true, "mean_change_in_the_largest_principal_value_percent": 8}, "PBEsol": {"overlap_of_the_atoms'_spins": 0.94, "shells_with_the_same_sign_of_a": "8 of 8", "same_strongest_shell": true, "mean_change_in_the_largest_principal_value_percent": 18}}, "host_crystal": {"space_group": "R-3c", "primitive_cell_Å": ["-4.7596 0.0000 0.0000", "2.3798 -4.1219 0.0000", "-2.3798 1.3740 4.3321"], "supercell_matrix": [[-2, -3, -1], [0, 2, -1], [3, 0, -1]], "nearest_image_Å": 12.7}, "run_times": ["a rough start in PBEsol or PBEsol+U, an HSE06 relaxation, and the couplings in HSE06 and then in the three other methods, in VASP (191 atoms): 4,805 s on 16 vCPUs (AMD EPYC)."]}